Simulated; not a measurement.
{"formula": "C7H14Cl2N6OS2", "space_group": "P-1", "property": "relaxed structure and formation energy", "method": {"name": "r²SCAN+rVV10", "program": "dft", "known_error": "On molecular and organic crystals with hydrogen in our tests, none with a Hubbard U, it put 14 formation energies 0.1 eV per atom below their measured enthalpies, and made volumes 5% too small, on average. Its competing phases and elements may have used any of our builds. Put on one zero, their energies agreed within 0.13 meV per atom in nine of ten, but about one magnetic run in fifty ended in another state."}, "notes": ["The hull is built from a list of measured and predicted phases of these elements, in the same method. Most of those were relaxed by a learned potential and then loosely by DFT, which in a few left the potential's cell as it was.", "The formation energy leaves out zero-point energy, which matters with so much hydrogen, and in our tests those of compounds rich in N–H bonds lay 0.06 to 0.19 eV per atom below their measured enthalpies.", "The cohesive energy is relative to free atoms, and not to free molecules.", "An organic compound can lie far above the hull and still keep, since its bonds change only over high barriers.", "The groups are judged by their atoms' distances, and leave out bonds to metals.", "A label such as C1 counts that element's sites, in the structure's order.", "The formation energy is relative to graphite, H₂ molecules, O₂ molecules, N₂ molecules, orthorhombic S₈ and Cl₂ molecules.", "Our list of phases has no other structure of this formula, so none was compared.", "In a crystal of molecules, the gap in r²SCAN+rVV10 was typically 35 to 45% narrower than by G₀W₀ in our tests."], "structure": {"cell": {"a": 6.641, "b": 8.841, "c": 12.843, "alpha": 104.01, "beta": 97.14, "gamma": 109.9}, "sites": [["C", "2i", -0.0028, 0.2976, 0.0458], ["C", "2i", 0.0449, 0.2923, 0.9446], ["C", "2i", 0.0648, 0.8606, 0.1399], ["C", "2i", 0.16, 0.8489, 0.9457], ["C", "2i", 0.2775, 0.0061, 0.3558], ["C", "2i", 0.2821, 0.4796, 0.3408], ["C", "2i", 0.3149, 0.6856, 0.7882], ["H", "2i", 0.0773, 0.4114, 0.1151], ["H", "2i", 0.1619, 0.4015, 0.931], ["H", "2i", 0.145, 0.1524, 0.4487], ["H", "2i", 0.1539, 0.5229, 0.3154], ["H", "2i", 0.1937, 0.6321, 0.6246], ["H", "2i", 0.2667, 0.3646, 0.2783], ["H", "2i", 0.2613, 0.4513, 0.4176], ["H", "2i", 0.3415, 0.5109, 0.6598], ["H", "2i", 0.4214, 0.2, 0.5004], ["H", "2i", 0.3947, 0.9421, 0.6152], ["H", "2i", 0.4496, 0.5418, 0.8539], ["H", "2i", 0.4404, 0.8796, 0.2706], ["H", "2i", 0.469, 0.7292, 0.9454], ["H", "2i", 0.4985, 0.6496, 0.2955], ["O", "2i", 0.4949, 0.6105, 0.361], ["N", "2i", 0.2021, 0.9998, 0.1253], ["N", "2i", 0.2534, 0.9927, 0.0277], ["N", "2i", 0.2807, 0.6038, 0.6838], ["N", "2i", 0.2834, 0.1277, 0.4395], ["N", "2i", 0.4071, 0.6451, 0.8687], ["N", "2i", 0.4516, 0.9758, 0.3369], ["S", "2i", 0.0117, 0.8716, 0.2727], ["S", "2i", 0.2322, 0.8577, 0.8182], ["Cl", "2i", 0.1025, 0.7548, 0.5122], ["Cl", "2i", 0.4655, 0.6772, 0.1386]], "relaxed_in": "r²SCAN+rVV10", "before_relaxation": {"source": "a measured one from the Crystallography Open Database", "space_group": "P-1", "cell": {"a": 6.746, "b": 9.023, "c": 13.017, "alpha": 104.15, "beta": 98.07, "gamma": 108.69}, "sites": [["C", "2i", 0.0002, 0.2929, 0.0422], ["C", "2i", 0.0424, 0.2857, 0.9418], ["C", "2i", 0.0693, 0.8626, 0.142], ["C", "2i", 0.1553, 0.8469, 0.9493], ["C", "2i", 0.2824, 0.0036, 0.3552], ["C", "2i", 0.296, 0.4853, 0.354], ["C", "2i", 0.3058, 0.6852, 0.7933], ["H", "2i", 0.0716, 0.3865, 0.1021], ["H", "2i", 0.1409, 0.3751, 0.9297], ["H", "2i", 0.183, 0.146, 0.447], ["H", "2i", 0.1848, 0.5251, 0.3342], ["H", "2i", 0.201, 0.637, 0.638], ["H", "2i", 0.2749, 0.3854, 0.2987], ["H", "2i", 0.2902, 0.4642, 0.4225], ["H", "2i", 0.33, 0.532, 0.669], ["H", "2i", 0.41, 0.184, 0.492], ["H", "2i", 0.419, 0.959, 0.62], ["H", "2i", 0.434, 0.553, 0.857], ["H", "2i", 0.436, 0.888, 0.28], ["H", "2i", 0.441, 0.705, 0.939], ["H", "2i", 0.482, 0.632, 0.303], ["O", "2i", 0.4998, 0.605, 0.3634], ["N", "2i", 0.2047, 0.996, 0.128], ["N", "2i", 0.2518, 0.987, 0.0301], ["N", "2i", 0.2723, 0.6075, 0.6899], ["N", "2i", 0.2904, 0.1233, 0.4377], ["N", "2i", 0.398, 0.6435, 0.8717], ["N", "2i", 0.4521, 0.9721, 0.3364], ["S", "2i", 0.021, 0.876, 0.2738], ["S", "2i", 0.2222, 0.8535, 0.8228], ["Cl", "2i", 0.1014, 0.7646, 0.5202], ["Cl", "2i", 0.4629, 0.6726, 0.1402]]}}, "values": {"formation_energy_eV_per_atom": -0.235, "energy_above_hull_meV_per_atom": 212, "cohesive_energy_eV_per_atom": 4.21, "band_gap_eV": 3.05, "gap_is_direct": false, "least_direct_gap_eV": 3.07, "density_g_per_cm3": 1.65, "volume_Å3_per_atom": 10.47, "magnetic_order": "none", "covalent_groups_of_non_metals_per_formula_unit": {"C6H10N6S2": 1, "CH4O": 1}, "dimensions_of_bonding": 0, "is_polar": false, "nearest_neighbours_Å": {"H–O": 0.98, "H–N": 1.01, "C–H": 1.08, "C–N": 1.31, "C–S": 1.76, "H–Cl": 2.08}, "neighbours": {"C1 and C2": "1 H at 1.08 Å and 2 C at 1.37 to 1.40 Å (C–C–C 117°)", "C3 and C4": "1 N at 1.33 Å, 1 C at 1.40 Å (N–C–C 124°) and 1 S at 1.77 Å", "C5 and C7": "2 N at 1.31 to 1.32 Å (123° apart) and 1 S at 1.76 to 1.78 Å", "C6": "3 H (2 at 1.09 and 1 at 1.10 Å) and 1 O at 1.43 Å", "H1, H2, H4, H6 and H7": "1 C at 1.08 to 1.10 Å", "H3, H5, H10, H11 and H12": "1 N at 1.02 to 1.03 Å, facing 1 Cl at 2.09 to 2.22 Å (N–H···Cl 163 to 173°)", "H8 and H9": "1 N at 1.02 to 1.03 Å, facing 1 O at 1.77 to 1.99 Å (N–H···O 137 to 166°)", "H13": "1 N at 1.01 Å, facing 1 N at 2.43 Å (N–H···N 120°)", "H14": "1 O at 0.98 Å, facing 1 Cl at 2.08 Å (O–H···Cl 168°)", "O": "1 H at 0.98 Å and 1 C at 1.43 Å", "N1 and N2": "1 C at 1.33 Å and 1 N at 1.33 Å (C–N–N 119°)", "N3, N4, N5 and N6": "2 H at 1.01 to 1.03 Å (116 to 119° apart) and 1 C at 1.31 to 1.32 Å", "S1 and S2": "2 C at 1.76 to 1.78 Å (100° apart)", "Cl1": "3 H (1 at 2.09, 1 at 2.13 and 1 at 2.15 Å)", "Cl2": "1 H at 2.08 Å"}, "lowest_mixture_of_other_formulas": [{"formula": "NH4Cl", "space_group": "P-43m", "share_of_atoms": 0.375, "formation_energy_eV_per_atom": -0.706, "structure_is_from": "the Materials Project"}, {"formula": "C", "share_of_atoms": 0.205}, {"formula": "(NH4)2S5", "space_group": "P2_1/c", "share_of_atoms": 0.184, "formation_energy_eV_per_atom": -0.3, "structure_is_from": "the Materials Project"}, {"formula": "NH4CH2O2N", "space_group": "Ibam", "share_of_atoms": 0.147, "formation_energy_eV_per_atom": -0.731, "structure_is_from": "the Materials Project"}, {"formula": "N2", "space_group": "P4_2/mnm", "share_of_atoms": 0.071, "formation_energy_eV_per_atom": -0.047, "structure_is_from": "the Materials Project"}, {"formula": "(NH4)2SO4", "space_group": "Pna2_1", "share_of_atoms": 0.017, "formation_energy_eV_per_atom": -0.92, "structure_is_from": "the Materials Project"}], "energy_above_that_mixture_meV_per_atom": 212}, "measured": ["Measured at an unlisted temperature: a = 6.746 Å, b = 9.023 Å, c = 13.017 Å, α = 104.15°, β = 98.07° and γ = 108.69° (Acta Crystallographica E, 2011; COD 2230310). The relaxed volume is 5.2% smaller. In the measured cell, the relaxed fractional coordinates put every atom but H within 0.17 Å of its measured place, and every H within 0.29 Å. A measured place of H is often rough, above all where it was found with X-rays, which hardly see H and put it too near the atom that it is bonded to."], "notes_on_the_results": {"notes": ["DFT reaches this structure both by itself and after a learned potential has taken the relaxation's first steps. No distortion of lower symmetry was looked for, except any that an order of spins or orbitals brings, so the crystal may be unstable against one.", "Its volume ends 5% smaller than in the measured structure from which it began. The calculation leaves out thermal and zero-point expansion.", "The strongest bonds, judged by their lengths, form separate C₆H₁₀N₆S₂ and CH₄O groups and single Cl atoms, and the shortest contact between those is H–O at 1.77 Å. Between atoms other than H it is O–N at 2.78 Å.", "No moments survive from a start with parallel spins.", "The band gap is indirect, from the zone-boundary point k = (0, 0.5, −0.5) to a point near k = (0.29, −0.67, 0.16). The least direct gap lies at the zone-boundary point k = (0, 0.5, −0.5). Here k is in the reciprocal axes of the conventional cell."]}, "run_times": {"relaxation_and_ground_state": ["The learned potential PET-MAD, first guess at the structure, which DFT may not use (64 atoms): 55 s on 4 vCPUs (AMD EPYC).", "r²SCAN+rVV10 single point, 2 runs (64 atoms, 18 k-points, spin-polarised): 13 to 25 s each on 16 vCPUs.", "r²SCAN+rVV10 relaxation, 3 runs (64 atoms): from 22 s (12 k-points, 12 steps) to 55 s (72 k-points, 2 steps) on 16 vCPUs, summing to 1.8 min.", "r²SCAN+rVV10 single point with band energies, 3 runs (64 atoms, 18 k-points): from 10 s (bands at 15 k-points) to 37 s (bands at 111 k-points) on 16 vCPUs (AMD EPYC), summing to 59 s.", "Together these used 59 vCPU-minutes."]}}